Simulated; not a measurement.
{"formula": "MgSn2Se4", "space_group": "C2/m", "property": "refractive index and optical absorption", "method": {"name": "r²SCAN+rVV10 by independent particles, moved to HSE06's gap, without excitons, local fields, phonons or spin–orbit coupling", "program": "dft", "known_error": "In our tests on 54 crystals with direct gaps over 1.2 eV, it missed the refractive index measured below the gap by 3% on average, while Abbe numbers were about a quarter too high, and absorption near the edge was often only half the measured."}, "notes": ["Local fields, which are strong in a molecule or a molecular ion, would lower the index most along its bonds, and can halve the birefringence.", "Coordinates of k are in the reciprocal axes of the conventional cell."], "caution": "The crystal's structure or ground state is in some doubt; see the notes after the results.", "values": {"refractive_index_at_long_wavelengths": 3.74, "electronic_permittivity": 14.0, "refractive_index_at_589_nm": 3.45, "refractive_index_at_589_nm_by_polarisation": {"at 20° from a": 4.06, "along b": 3.11, "at 40° from c": 3.51}, "birefringence_at_long_wavelengths": 1.031, "birefringence_at_589_nm": 0.951, "abbe_number": null, "onset_of_direct_absorption_at_1_per_μm_eV": 1.09, "onset_above_band_gap_eV": 0.37, "onset_of_direct_absorption_at_10_per_μm_eV": 1.42, "direct_absorption_at_589_nm_per_μm": 42, "efficiency_of_an_ideal_solar_cell_0.5_μm_thick_by_direct_absorption_percent": 17.7}, "structure": {"cell": {"a": 13.996, "b": 4.118, "c": 6.479, "beta": 110.24}, "sites": [["Mg", "2a", 0, 0, 0], ["Sn", "4i", 0.2874, 0, 0.3071], ["Se", "4i", 0.0764, 0, 0.4546], ["Se", "4i", 0.3686, 0, 0.9937]], "relaxed_in": "r²SCAN+rVV10", "starting_structure": "a calculated one from the Alexandria database"}, "ground_state": {"method": "r²SCAN+rVV10", "program": "dft", "energy_above_hull_meV_per_atom": 95, "magnetic_order": "none"}, "notes_on_the_results": {"notes": ["Every transition is moved up by 0.32 eV, which makes the least direct gap 1.09 eV, as in HSE06. The band gap in HSE06 is 0.72 eV, and without phonons nothing is absorbed between the two.", "The transition across r²SCAN+rVV10's least direct gap, at a point near k = (0.03, 0.25, 0.09), is weak: its Kane energy 2|p|²/m is 0.79 eV, as a mean over polarisations. The first transition at that point whose mean Kane energy is 1 eV or more lies 0.83 eV higher.", "Some polarisation reaches 1 per μm at 1.09 eV, and at 1.21 eV all of them do, a spread of 0.13 eV. The first polarisation lies along b and the last at 14° from c, 90° apart.", "Up to 8 eV, the mean ε₂, smoothed by 0.1 eV, has peaks of 13 at 1.9 eV, 14 at 3.5 eV and 16 at 4.5 eV.", "Light of 589 nm lies above the direct gap, so the index there is the real part of a complex one, which we haven't tested and which can change fast with the wavelength. The mean index doesn't rise from 656 nm to 486, where it is 3.87 and 3.32, so it has no Abbe number.", "Sunlight (AM1.5G) offers 59.6 mA/cm² above the band gap of 0.72 eV, of which a film 500 nm thick on a mirror, with no reflection at its front, absorbs 44.2 by direct transitions. With only the radiative loss of a perfect absorber with that gap, a film's efficiency would be 17.7%. With so indirect a gap a real film also absorbs with a phonon's help, as silicon does, and could be far more efficient.", "The onsets share the error of HSE06's gap. In our tests on 27 semiconductors to which it gave under 1 eV, HSE06 missed the measured gap by 0.2 eV on average.", "The remaining notes are on the crystal's structure and ground state.", "In r²SCAN+rVV10, a gap as narrow as this crystal's is often half the real one, or less."]}, "run_times": {"this_property": ["HSE06 single point with band energies (7 atoms, 135 k-points, bands at 10 k-points): 26 s on 16 vCPUs (AMD EPYC).", "r²SCAN+rVV10 single point with independent-particle optics (7 atoms, 200 k-points, 100-point k-mesh for the optics, 84 bands, k·p interpolation between the k-points): 51 s on 4 vCPUs (AMD EPYC).", "r²SCAN+rVV10 single point with independent-particle optics (7 atoms, 200 k-points, 1 k-point for the optics, 12 empty bands): 28 s on 4 vCPUs (AMD EPYC).", "Together these used 12 vCPU-minutes."]}}